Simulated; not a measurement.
{"formula": "AgBi5Se8", "space_group": "F-43m", "property": "large polarons", "method": {"name": "r²SCAN+rVV10, by Fröhlich's model and Feynman's solution of it, from the band masses, the Born charges and the vibrations at Γ, with the response to a field in r²SCAN", "program": "dft", "known_error": "In our tests on six simple semiconductors and halides, the electrons' coupling lay within 20% of the value that follows from measurements in five (listed by Devreese, arXiv:cond-mat/0004497) and was half of it in CuCl (whose measured phonon we took from memory), and holes, edges of d or f bands and compounds of Pb, Bi or Po weren't tested."}, "notes": ["Spin–orbit coupling is left out. Where an edge is made of the levels of Bi or Se, other than s levels, it can change that carrier's mass severalfold, and the other values change with the mass.", "Masses are in electron masses, at the polar phonons' energy from each band edge, and α is the Fröhlich coupling. The model leaves out short-range forces, which can trap a carrier whatever its α.", "Here k is in the reciprocal vectors of the cell that is given.", "The remaining notes are on the crystal's structure and ground state.", "r²SCAN+rVV10 puts Cu's and Ag's filled d levels too high, so such a compound's gap is typically 0.6 to 1.1 eV too narrow, and can close.", "With spin–orbit coupling a gap in r²SCAN+rVV10 is usually too narrow, so it needn't be nearer the real one than the gap without."], "caution": "Some of these results are doubtful; see the notes after them.", "values": {"electron_frohlich_coupling": 0.699, "electron_polaron_binding_meV": 13, "electron_polaron_mass_m_e": 0.31, "hole_frohlich_coupling": 1.5, "hole_polaron_binding_meV": 29, "hole_polaron_mass_m_e": 1.7, "mean_longitudinal_polar_phonon_meV": 19}, "structure": {"cell": {"a": 12.026}, "sites": [["Ag", "4a", 0, 0, 0], ["Bi", "4c", 0.25, 0.25, 0.25], ["Bi", "16e", 0.6299, 0.6299, 0.6299], ["Se", "16e", 0.3832, 0.3832, 0.3832], ["Se", "16e", 0.8711, 0.8711, 0.8711]], "relaxed_in": "r²SCAN+rVV10", "starting_structure": "a calculated one from the Alexandria database"}, "ground_state": {"method": "r²SCAN+rVV10", "program": "dft", "energy_above_hull_meV_per_atom": 69, "magnetic_order": "none"}, "notes_on_the_results": {"notes": ["ε∞ is 11.53 and ε₀ is 24.8, and 1/ε∞ − 1/ε₀, as a mean over directions, is 0.0464. The longitudinal polar modes that screen most lie between 13 and 23 meV.", "Electrons, at L: the conductivity mass is 0.27, and α uses ⟨√m⟩² = 0.30. Summed over the polar modes, α is 0.70, and with a mean phonon of 19 meV the length √(ħ/2mω) is 26.0 Å. The polaron is bound by 13.1 meV, and its mass is 0.31. With the band's anisotropy, the coupling is taken to add to the polaron's mass as α = 0.81 would in a round band. By direction and band, the masses run from about 0.19 to 0.97 or more, so one mass stands for them only roughly. Another valley at X, 0.05 eV further from the gap, is left out.", "Holes, at a point near k = (0.63, 0.6, 0): the conductivity mass is 1.3, and α uses ⟨√m⟩² = 1.4. Summed over the polar modes, α is 1.50, and with a mean phonon of 19 meV the length √(ħ/2mω) is 12.1 Å. The polaron is bound by 28.5 meV, and its mass is 1.7. With the band's anisotropy, the coupling is taken to add to the polaron's mass as α = 1.73 would in a round band. By direction and band, the masses run from about 0.70 to 3.2 or more, so one mass stands for them only roughly.", "With so narrow a calculated gap, ε∞ and a light band's mass can be far off, and the polarons' values with them."]}, "run_times": {"this_property": ["r²SCAN+rVV10 finite-difference Γ-point phonons with their ground state (14 atoms, 4×4×4 k-mesh): 4.0 min on 4 vCPUs (Intel Xeon 6975P-C).", "r²SCAN DFPT permittivity and Born charges with their ground state (14 atoms, 4×4×4 k-mesh, further k-points of its own for the field's response): 20 s on 16 vCPUs (AMD EPYC).", "r²SCAN+rVV10 single point with band energies, 5 runs (14 atoms, 3×3×3 k-mesh): from 18 s (bands at 9 k-points) to 2.3 min (bands at 197 k-points) on 4 vCPUs (Intel Xeon), summing to 4.6 min.", "r²SCAN+rVV10 single point with band energies (14 atoms, 3×3×3 k-mesh, bands at 1 k-point): 11 s on 4 vCPUs (Intel Xeon 6975P-C).", "Together these used 40 vCPU-minutes."]}}